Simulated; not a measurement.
{"subject": "A step of wet etching: the Si–O bond of Si(OSiH₃)(OH)₂–OSiH₃, attacked in water by HCl, with 3 further water molecules", "context": "The cluster is a free molecule that stands for one site of SiO₂, with no lattice to hold it. The etchant is met in hydrochloric acid and the SC-2 clean. Clusters and etchants are crossed systematically, so this needn't be a workable etch, and one step's rate isn't a film's etch rate.", "cluster_smiles": "O[Si:1](O)(O[SiH3])[O:2][SiH3]", "etchant_smiles": "[ClH:3]", "numbered_atoms": "1 is the centre, 2 leaves it, and 3 or an atom like it attacks. Protons on N, O, S and halogens are free to move, so the names are of the starting forms.", "total_charge": 0, "method": {"search": "A learned potential (OrbMol-v2), with a correction for the solvent that we fitted to DFT, searched at random for the complexes, intermediates and saddles, with protons passing directly or by way of the other molecules. It kept only paths on which the named etchant breaks the named bond, though a water may bind the centre too, and which leave the cluster's other bonds whole. So an attack by another of the molecules, on another bond or on a capping group may be faster. Most of that search ran on a quicker network that we taught to copy the potential, which then refined the lowest. All structures are closed shells, so no path by way of radicals, or of the solid's own electrons and holes, was searched.", "structures_and_vibrations": "B3LYP-D4 in PySCF, in a C-PCM continuum of water with SMD's radii (but at least 2 Å for metals), then converged the lowest candidates, followed each saddle downhill to both its ends by relaxations in short steps, and gave the vibrations, by differences of its forces. Its basis is def2-SVP on H to F, and def2-TZVP on heavier atoms without the main groups' f functions, with diffuse functions on N, chalcogens and halogens. Every structure, vibration and energy here is from DFT or beyond. ", "energies": "Final energies are single points by PySCF, in the def2-TZVPD basis with density fitting, in SMD's continuum of water at 25 °C, with SMD18's radii for Br and I and at least 2 Å for each metal. Elements past Kr have def2's scalar-relativistic core potentials, and there is no other relativity, no spin–orbit coupling and no counterpoise correction. The second continuum is C-PCM, with 1.2 times the van der Waals radii (1.32 Å for H, and at least 2.4 Å for metals) and no surface tensions. The values in a vacuum are on the same structures. There most ions with two or more negative charges don't bind their last electrons, which only the basis holds in. CCSD(T) is a composite estimate of its basis limit in a vacuum, with ωB97M-V's solvation energy added: Hartree–Fock in quadruple zeta, MP2's correlation extrapolated from triple and quadruple zeta (both by PySCF), and Psi4's DLPNO-CCSD(T) less its local MP2 in triple zeta, with its normal cut-offs, but for a tight one on pairs and looser ones on triples. The bases are jun-cc-pV(n+d)Z for H, B to F and Al to Cl, cc-pwCVnZ for the d block, and aug-cc-pwCVnZ less its highest diffuse shell for the heavier p block, with core potentials from Cu on. The d block's outer cores and the heavier p block's d shells are correlated, and other cores are frozen. On 14 small reactions of ours, the local approximation was 0.014 eV (0.6% of their mean size) from canonical CCSD(T) on average, and at most 0.04 eV (3%), and bound every complex a little too weakly.", "charges_and_bond_orders": "Charges, Wiberg's bond orders (both in intrinsic atomic orbitals) and frontier levels are ωB97M-V's in SMD. Atoms are numbered by their lines in that point's own structure, and angles are in degrees.", "free_energies": "A free energy adds to each method's energy the zero-point and thermal terms of a rigid rotor and harmonic oscillator, with Grimme's free-rotor entropy for soft modes, at 1 mol/L. Each state is the lowest arrangement that was found for it, with no symmetry number or entropy of conformers, so values are for one bond. Changes of conformer and of hydrogen bonds, the moves of protons away from an intermediate's centre or within the reactants' and products' complexes, and a metal's uptake of water are all taken to be fast.", "barriers_and_rates": "The barrier is the largest rise in free energy along the path, from the separate reactants, their complex, or any intermediate that is reached before that rise's top. B3LYP-D4, with estimated thermal terms, judges which minima off the path are so reached. But where such a minimum seemed deep enough to raise the barrier, and its way in lay within about 30 kJ/mol of that top, ωB97M-V at 25 °C settles it for all methods. Every method's barrier is along the path that is lowest by ωB97M-V, which needn't be its own lowest. Rates are Eyring's, with no tunnelling or recrossing. The continuum is that of pure water at 25 °C at every temperature, which is a rough stand-in for a hot or concentrated bath, and its own entropy is counted in the energy. Bringing molecules together costs a gas's entropy here, so a barrier from the separate reactants probably grows too fast with temperature, by roughly 15 kJ/mol in 100 K, and these rates give no reliable activation energy."}, "known_errors": "These calculations missed their check against measurements, in every method. On 31 measured rates of molecules in water, ωB97M-V's barriers are 13 kJ/mol (17%) off on average, which is over a hundredfold in rate. It orders 49 of 53 clearly different pairs of molecules' rates rightly, but its differences are about as far off as the measured ones are large. Against 19 etch rates of Si, Ge and their compounds, each taken as one site's barrier, it's 27 kJ/mol (30%) off, and orders only 16 of 21 clear pairs rightly, so it doesn't predict selectivities. Its 22 activation energies are 30 kJ/mol (51%) too low on average. No molecule tested an oxidation, fluoride's attack on Si, or any bond of Si or Ge but Si–O, and nothing tested HfO₂, ZrO₂, a low-k film or any III–V compound but AlN. For Si–O bonds, ωB97M-V's barriers are 13 kJ/mol (19%) too high on average for four methylsiloxanes with H₃O⁺ and OH⁻, but 30 (30%) too low against six etch rates of silica. In our own tests, three new searches in place of the one, with an earlier and less thorough way of following them up, moved 102 barriers by 4 kJ/mol (6%) on average, 13 of them by over 10, and by at most 26. Converging and vibrating the structures again in a triple-zeta basis on every atom moved 21 smaller cases' barriers by 1.2 kJ/mol (1.4%) on average, and by at most 4. The forces leave out the grid's response. Adding it, on a finer grid, moved 34 structures' free energies by 0.3 kJ/mol on average (0.4% of a typical barrier), and by at most 3.", "separate_reactants": {"about": "The zero of every level is the cluster alone at 1 mol/L, and the etchant together with its waters at 1 mol/L, each in the continuum. That leaves out the coming together of Cl⁻ and H₃O⁺ from a dilute bath, whose free energy is +22 kJ/mol by ωB97M-V at 1 mol/L, from three waters round each.", "cluster": {"centre": "Si2", "centre's_charge": 1.96, "centre's_neighbours": [{"atoms": "Si2–O6", "group": "O(Si), which leaves", "length_ang": 1.619, "bond_order": 0.73, "charge": -1.02, "hydrogen_bonds_accepted": 0}, {"atoms": "Si2–O1", "group": "OH", "length_ang": 1.633, "bond_order": 0.76, "charge": -0.91, "hydrogen_bonds_accepted": 0, "angle_from_the_leaving_atom": 105}, {"atoms": "Si2–O3", "group": "OH", "length_ang": 1.636, "bond_order": 0.75, "charge": -0.91, "hydrogen_bonds_accepted": 0, "angle_from_the_leaving_atom": 112}, {"atoms": "Si2–O4", "group": "O(Si)", "length_ang": 1.619, "bond_order": 0.72, "charge": -1.02, "hydrogen_bonds_accepted": 0, "angle_from_the_leaving_atom": 111}], "highest_filled_eV": -11.099, "lowest_empty_eV": 0.637, "imaginary_modes_counted_as_real_per_cm": ["16i"]}, "etchant_with_its_waters": {"molecules": "Cl⁻ + H₃O⁺ + 2 H₂O", "highest_filled_eV": -9.665}}, "mechanism": "associative: the centre takes a new group, and the bond breaks afterwards", "lowest_path_found": [{"point": "the reactants' complex", "molecules": "Si₃H₈O₄ + Cl⁻ + H₃O⁺ + 2 H₂O", "free_energy_at_25_C_kJ_per_mol": {"ωB97M-V": 13.8, "PBE0-D3(BJ)": 9.5, "r²SCAN-D4": 10.9, "LC-ωPBE-D3(BJ)": 13.3, "ωB97M-V in C-PCM": 16.8}, "energy_without_thermal_terms_by_ωB97M-V_kJ_per_mol": -48.4, "centre": "Si2", "centre's_charge": 1.96, "centre's_neighbours": [{"atoms": "Si2–O6", "group": "O(Si), which leaves", "length_ang": 1.619, "bond_order": 0.73, "charge": -1.02, "hydrogen_bonds_accepted": 0}, {"atoms": "Si2–O1", "group": "OH", "length_ang": 1.619, "bond_order": 0.79, "charge": -0.92, "hydrogen_bonds_accepted": 0, "angle_from_the_leaving_atom": 112}, {"atoms": "Si2–O3", "group": "OH", "length_ang": 1.653, "bond_order": 0.69, "charge": -0.87, "hydrogen_bonds_accepted": 1, "angle_from_the_leaving_atom": 109}, {"atoms": "Si2–O4", "group": "O(Si)", "length_ang": 1.617, "bond_order": 0.74, "charge": -1.02, "hydrogen_bonds_accepted": 0, "angle_from_the_leaving_atom": 110}]}, {"point": "saddle 1", "what": "Between the two ends of its descents, Si2–Cl8 forms, H21 moves from O10 to O6 and H23 moves from O11 to O10.", "unstable_mode_per_cm": "294i", "that_mode_mostly_changes": ["O10–H21", "O6–H21"], "free_energy_at_25_C_kJ_per_mol": {"ωB97M-V": 81.8, "PBE0-D3(BJ)": 82.7, "r²SCAN-D4": 84.0, "LC-ωPBE-D3(BJ)": 78.8, "ωB97M-V in C-PCM": 81.5}, "energy_without_thermal_terms_by_ωB97M-V_kJ_per_mol": 20.0, "note": "By ωB97M-V, with the thermal terms, it lies under a neighbouring minimum, and so is no barrier from that side.", "centre": "Si2", "centre's_charge": 1.78, "centre's_neighbours": [{"atoms": "Si2–O6", "group": "OH(Si), which leaves", "length_ang": 1.831, "bond_order": 0.44, "charge": -0.88, "hydrogen_bonds_accepted": 0}, {"atoms": "Si2–O1", "group": "OH", "length_ang": 1.653, "bond_order": 0.74, "charge": -0.9, "hydrogen_bonds_accepted": 0, "angle_from_the_leaving_atom": 93}, {"atoms": "Si2–O3", "group": "OH", "length_ang": 1.663, "bond_order": 0.71, "charge": -0.87, "hydrogen_bonds_accepted": 1, "angle_from_the_leaving_atom": 89}, {"atoms": "Si2–O4", "group": "O(Si)", "length_ang": 1.642, "bond_order": 0.68, "charge": -1.01, "hydrogen_bonds_accepted": 0, "angle_from_the_leaving_atom": 89}, {"atoms": "Si2–Cl8", "group": "Cl", "length_ang": 2.329, "bond_order": 0.55, "charge": -0.55, "hydrogen_bonds_accepted": 0, "angle_from_the_leaving_atom": 178}], "other_changing_bonds": [{"atoms": "O6–H21", "length_ang": 1.144, "bond_order": 0.48}, {"atoms": "O10–H21", "length_ang": 1.281, "bond_order": 0.35}, {"atoms": "O11–H23", "length_ang": 1.606, "bond_order": 0.16}]}, {"point": "intermediate 1", "what": "an adduct", "molecules": "Si₃H₉O₄Cl + 3 H₂O", "free_energy_at_25_C_kJ_per_mol": {"ωB97M-V": 82.4, "PBE0-D3(BJ)": 85.0, "r²SCAN-D4": 87.7, "LC-ωPBE-D3(BJ)": 80.1, "ωB97M-V in C-PCM": 81.2}, "energy_without_thermal_terms_by_ωB97M-V_kJ_per_mol": 18.3, "centre": "Si2", "centre's_charge": 1.77, "centre's_neighbours": [{"atoms": "Si2–O6", "group": "OH(Si), which leaves", "length_ang": 1.865, "bond_order": 0.41, "charge": -0.86, "hydrogen_bonds_accepted": 0}, {"atoms": "Si2–O1", "group": "OH", "length_ang": 1.651, "bond_order": 0.75, "charge": -0.9, "hydrogen_bonds_accepted": 0, "angle_from_the_leaving_atom": 92}, {"atoms": "Si2–O3", "group": "OH", "length_ang": 1.662, "bond_order": 0.71, "charge": -0.87, "hydrogen_bonds_accepted": 1, "angle_from_the_leaving_atom": 88}, {"atoms": "Si2–O4", "group": "O(Si)", "length_ang": 1.642, "bond_order": 0.68, "charge": -1.01, "hydrogen_bonds_accepted": 0, "angle_from_the_leaving_atom": 87}, {"atoms": "Si2–Cl8", "group": "Cl", "length_ang": 2.291, "bond_order": 0.58, "charge": -0.53, "hydrogen_bonds_accepted": 0, "angle_from_the_leaving_atom": 179}]}, {"point": "saddle 2", "what": "Between the two ends of its descents, Si2–O6 breaks.", "unstable_mode_per_cm": "156i", "that_mode_mostly_changes": ["Si2–O6"], "free_energy_at_25_C_kJ_per_mol": {"ωB97M-V": 85.6, "PBE0-D3(BJ)": 93.3, "r²SCAN-D4": 94.5, "LC-ωPBE-D3(BJ)": 89.2, "ωB97M-V in C-PCM": 84.1}, "energy_without_thermal_terms_by_ωB97M-V_kJ_per_mol": 23.6, "centre": "Si2", "centre's_charge": 1.76, "centre's_neighbours": [{"atoms": "Si2–O6", "group": "OH(Si), which leaves", "length_ang": 2.311, "bond_order": 0.19, "charge": -0.87, "hydrogen_bonds_accepted": 0}, {"atoms": "Si2–O1", "group": "OH", "length_ang": 1.651, "bond_order": 0.72, "charge": -0.87, "hydrogen_bonds_accepted": 1, "angle_from_the_leaving_atom": 80}, {"atoms": "Si2–O3", "group": "OH", "length_ang": 1.615, "bond_order": 0.81, "charge": -0.92, "hydrogen_bonds_accepted": 0, "angle_from_the_leaving_atom": 85}, {"atoms": "Si2–O4", "group": "O(Si)", "length_ang": 1.628, "bond_order": 0.7, "charge": -1.01, "hydrogen_bonds_accepted": 0, "angle_from_the_leaving_atom": 79}, {"atoms": "Si2–Cl8", "group": "Cl", "length_ang": 2.162, "bond_order": 0.72, "charge": -0.45, "hydrogen_bonds_accepted": 0, "angle_from_the_leaving_atom": 177}]}, {"point": "the products' complex", "molecules": "Si₂H₅O₃Cl + SiH₄O + 3 H₂O", "free_energy_at_25_C_kJ_per_mol": {"ωB97M-V": 61.5, "PBE0-D3(BJ)": 59.3, "r²SCAN-D4": 64.3, "LC-ωPBE-D3(BJ)": 60.0, "ωB97M-V in C-PCM": 59.7}, "energy_without_thermal_terms_by_ωB97M-V_kJ_per_mol": 2.1, "centre": "Si2", "centre's_charge": 1.77, "centre's_neighbours": [{"atoms": "Si2–O6", "group": "OH(Si), which leaves", "length_ang": 3.453, "bond_order": 0, "charge": -0.9, "hydrogen_bonds_accepted": 1}, {"atoms": "Si2–O1", "group": "OH", "length_ang": 1.631, "bond_order": 0.76, "charge": -0.9, "hydrogen_bonds_accepted": 1}, {"atoms": "Si2–O3", "group": "OH", "length_ang": 1.616, "bond_order": 0.8, "charge": -0.93, "hydrogen_bonds_accepted": 0}, {"atoms": "Si2–O4", "group": "O(Si)", "length_ang": 1.613, "bond_order": 0.74, "charge": -1.01, "hydrogen_bonds_accepted": 0}, {"atoms": "Si2–Cl8", "group": "Cl", "length_ang": 2.073, "bond_order": 0.84, "charge": -0.38, "hydrogen_bonds_accepted": 0}]}], "barrier": {"at_25_C_kJ_per_mol": {"ωB97M-V": 85.6, "PBE0-D3(BJ)": 93.3, "r²SCAN-D4": 94.5, "LC-ωPBE-D3(BJ)": 89.2, "ωB97M-V in C-PCM": 84.1}, "range_over_the_methods_kJ_per_mol": 10.4, "that_range_as_percent_of_ωB97M-V's_barrier": 12, "by_ωB97M-V_it_runs": "from the separate reactants to saddle 2", "its_parts_by_ωB97M-V_kJ_per_mol": {"energy_in_a_vacuum": -49.4, "the_continuum": 73.0, "zero_point_energy": 8.1, "thermal_enthalpy": 1.7, "minus_T_times_entropy": 52.1}, "the_same_rise_by_the_structures'_B3LYP-D4_kJ_per_mol": 96.3}, "rates": [{"celsius": 25, "barrier_by_ωB97M-V_kJ_per_mol": 85.6, "log10_of_the_rate_per_second_with_1_mol_per_L_of_etchant_with_its_parts_together": {"ωB97M-V": -2.2, "PBE0-D3(BJ)": -3.6, "r²SCAN-D4": -3.8, "LC-ωPBE-D3(BJ)": -2.8, "ωB97M-V in C-PCM": -1.9}}, {"celsius": 80, "barrier_by_ωB97M-V_kJ_per_mol": 95.2, "log10_of_the_rate_per_second_with_1_mol_per_L_of_etchant_with_its_parts_together": {"ωB97M-V": -1.2, "PBE0-D3(BJ)": -2.4, "r²SCAN-D4": -2.5, "LC-ωPBE-D3(BJ)": -1.7, "ωB97M-V in C-PCM": -1.0}}], "another_path": {"mechanism": "direct: no adduct of the new group was found to lie on the path", "points": ["the reactants' complex", {"point": "saddle 3", "what": "Between the two ends of its descents, Si2–Cl8 forms, Si2–O6 breaks and H22 moves from O9 to O6.", "unstable_mode_per_cm": "158i", "that_mode_mostly_changes": ["Si2–O6"], "free_energy_at_25_C_kJ_per_mol": {"ωB97M-V": 88.6, "PBE0-D3(BJ)": 96.5, "r²SCAN-D4": 97.7, "LC-ωPBE-D3(BJ)": 92.0, "ωB97M-V in C-PCM": 88.4}, "energy_without_thermal_terms_by_ωB97M-V_kJ_per_mol": 27.1, "centre": "Si2", "centre's_charge": 1.76, "centre's_neighbours": [{"atoms": "Si2–O6", "group": "OH(Si), which leaves", "length_ang": 2.326, "bond_order": 0.18, "charge": -0.88, "hydrogen_bonds_accepted": 0}, {"atoms": "Si2–O1", "group": "OH", "length_ang": 1.618, "bond_order": 0.81, "charge": -0.91, "hydrogen_bonds_accepted": 0, "angle_from_the_leaving_atom": 85}, {"atoms": "Si2–O3", "group": "OH", "length_ang": 1.65, "bond_order": 0.72, "charge": -0.88, "hydrogen_bonds_accepted": 1, "angle_from_the_leaving_atom": 80}, {"atoms": "Si2–O4", "group": "O(Si)", "length_ang": 1.626, "bond_order": 0.7, "charge": -1.01, "hydrogen_bonds_accepted": 0, "angle_from_the_leaving_atom": 79}, {"atoms": "Si2–Cl8", "group": "Cl", "length_ang": 2.158, "bond_order": 0.72, "charge": -0.45, "hydrogen_bonds_accepted": 0, "angle_from_the_leaving_atom": 178}]}, "the products' complex"], "barrier_at_25_C_kJ_per_mol": {"ωB97M-V": 88.6, "PBE0-D3(BJ)": 96.5, "r²SCAN-D4": 97.7, "LC-ωPBE-D3(BJ)": 92.0, "ωB97M-V in C-PCM": 88.4}}, "net_reaction": {"about": "That bond's reaction with the neutral reagent, between separate molecules in the continuum with no explicit water, each at 1 mol/L but for water, which is pure. Against eight measured equilibria, ωB97M-V's net reactions are 28 kJ/mol (109%) too favourable for the four in which HF replaces a borate's OH, and 6 (47%) off on average for the rest.", "smiles": "Cl + O[Si](O)(O[SiH3])O[SiH3] >> O[SiH3] + O[Si](O)(Cl)O[SiH3]", "free_energy_at_25_C_kJ_per_mol": {"ωB97M-V": 17.8, "PBE0-D3(BJ)": 13.5, "r²SCAN-D4": 16.8, "LC-ωPBE-D3(BJ)": 18.3, "CCSD(T)": 20.2, "ωB97M-V in C-PCM": 24.0}, "energy_without_thermal_terms_by_ωB97M-V_kJ_per_mol": 16.7}, "other_saddles_or_held_points": {"about": "These are the structures' own B3LYP-D4 energies, with no thermal terms, above the reactants' complex. None is on the paths above.", "list": [{"between": ["the reactants' complex", "an adduct"], "is_a_saddle": true, "energy_kJ_per_mol": 79.7, "changing_bonds_ang": ["Si–Cl 2.65"]}]}, "starts_in_the_search": 9724, "series": ["Si–OSiH₃, with OH or OSiH₃ on the centre, in which what changes is the number of OSiH₃ groups on the centre", "Si(OSiH₃)–OSiH₃, with OH or F on the centre, in which what changes is the number of F groups on the centre", "Si(OSiH₃)(OH)₂–OSiH₃ with each etchant"], "structures_ang": {"the separate cluster": ["O -2.441 0.734 0.450", "Si -0.810 0.674 0.385", "O -0.113 2.071 0.872", "O -0.294 0.429 -1.129", "Si 0.935 0.482 -2.228", "O -0.396 -0.566 1.340", "Si 0.429 -1.984 1.510", "H -2.897 1.464 0.005", "H -0.295 2.407 1.763", "H 0.892 1.777 -2.947", "H 2.237 0.339 -1.533", "H 0.745 -0.633 -3.183", "H 1.373 -1.848 2.644", "H 1.174 -2.278 0.263", "H -0.540 -3.069 1.789"], "the reactants' complex": ["O -1.372 -0.724 0.554", "Si 0.216 -1.037 0.515", "O 0.941 -0.021 1.599", "O 0.474 -2.560 0.993", "Si 0.911 -4.102 0.599", "O 0.858 -0.789 -0.949", "Si 0.749 -0.724 -2.593", "Cl -2.398 1.515 -1.256", "O -2.235 2.615 1.685", "O 0.333 3.007 -0.969", "O 0.311 2.539 1.534", "H -1.731 -0.007 -0.033", "H 1.873 -0.165 1.828", "H 1.373 -4.142 -0.810", "H 2.003 -4.527 1.504", "H -0.262 -4.989 0.772", "H -0.567 -1.236 -3.038", "H 1.832 -1.562 -3.160", "H 0.927 0.680 -3.030", "H -0.711 2.568 1.693", "H -2.617 1.962 2.293", "H -2.443 2.281 0.779", "H -0.502 2.531 -1.207", "H 1.037 2.555 -1.462", "H 0.416 2.755 0.526", "H 0.586 1.576 1.633"], "saddle 1": ["O 2.214 -0.879 1.464", "Si 0.629 -0.422 1.370", "O -0.524 -1.489 0.822", "O 0.177 1.092 1.818", "Si -0.340 2.011 3.086", "O 0.820 0.193 -0.343", "Si 0.445 1.753 -0.866", "Cl 0.328 -1.225 3.536", "O -2.361 -0.979 -1.175", "O 1.426 -1.385 -2.081", "O -0.854 -1.627 -3.335", "H 2.751 -0.630 0.695", "H -0.896 -2.066 1.506", "H -1.627 1.508 3.617", "H -0.535 3.376 2.543", "H 0.675 2.053 4.162", "H 0.700 1.711 -2.324", "H -0.977 2.062 -0.617", "H 1.334 2.744 -0.228", "H -2.624 -0.048 -1.112", "H 1.115 -0.569 -1.143", "H -1.717 -1.115 -0.441", "H 0.578 -1.532 -2.615", "H 1.670 -2.246 -1.703", "H -1.467 -1.339 -2.608", "H -0.941 -0.954 -4.029"], "intermediate 1": ["O 2.231 -0.871 1.485", "Si 0.638 -0.442 1.413", "O -0.495 -1.511 0.834", "O 0.174 1.081 1.813", "Si -0.359 2.025 3.058", "O 0.831 0.184 -0.333", "Si 0.454 1.751 -0.857", "Cl 0.344 -1.214 3.549", "O -2.347 -0.988 -1.154", "O 1.435 -1.432 -2.108", "O -0.893 -1.580 -3.377", "H 2.760 -0.618 0.712", "H -0.872 -2.104 1.502", "H -1.645 1.520 3.590", "H -0.559 3.377 2.485", "H 0.650 2.093 4.139", "H 0.721 1.706 -2.312", "H -0.970 2.050 -0.613", "H 1.342 2.733 -0.206", "H -2.624 -0.063 -1.067", "H 1.102 -0.536 -1.084", "H -1.695 -1.130 -0.429", "H 0.593 -1.545 -2.641", "H 1.638 -2.305 -1.737", "H -1.481 -1.310 -2.625", "H -0.974 -0.871 -4.034"], "saddle 2": ["O 1.655 -1.161 0.419", "Si 0.192 -0.894 1.137", "O -1.138 -1.400 0.371", "O 0.088 0.407 2.109", "Si -0.037 0.875 3.689", "O 0.192 0.827 -0.406", "Si -0.310 2.360 0.014", "Cl 0.271 -2.446 2.639", "O 1.864 -1.891 -2.287", "O -2.332 -0.349 -1.786", "O 0.131 0.051 -2.951", "H 2.224 -1.804 0.872", "H -1.536 -0.935 -0.414", "H -0.191 2.347 3.684", "H 1.189 0.498 4.429", "H -1.220 0.247 4.319", "H -0.453 3.130 -1.247", "H -1.616 2.320 0.709", "H 0.702 3.011 0.874", "H 1.518 -2.793 -2.371", "H 0.211 0.596 -1.377", "H 1.808 -1.684 -1.327", "H -1.572 -0.233 -2.398", "H -2.892 -1.026 -2.194", "H 0.781 -0.697 -2.867", "H 0.469 0.643 -3.640"], "the products' complex": ["O 1.253 -0.615 0.284", "Si 0.191 -1.606 -0.459", "O -1.303 -1.513 0.152", "O 0.083 -1.316 -2.042", "Si 0.744 -1.345 -3.557", "O 0.314 1.828 -0.120", "Si -0.010 2.357 -1.659", "Cl 0.972 -3.507 -0.187", "O -1.577 1.909 1.711", "O -1.395 -0.655 2.681", "O 1.275 -0.880 3.094", "H 1.020 0.353 0.185", "H -1.405 -1.266 1.112", "H 0.702 -2.731 -4.077", "H 2.145 -0.869 -3.500", "H -0.066 -0.451 -4.414", "H -1.313 1.829 -2.135", "H 1.086 1.846 -2.512", "H -0.041 3.840 -1.712", "H -1.569 1.022 2.147", "H -0.400 1.908 0.585", "H -1.413 2.547 2.421", "H -1.962 -1.059 3.355", "H -0.458 -0.756 2.996", "H 1.439 -0.762 2.133", "H 1.689 -0.112 3.518"], "saddle 3": ["O 0.793 0.656 1.372", "Si 0.668 1.247 -0.128", "O 1.633 0.589 -1.293", "O -0.764 1.840 -0.622", "Si -1.644 3.229 -0.793", "O -0.506 -0.712 -0.567", "Si -2.145 -0.714 -0.842", "Cl 1.729 3.098 0.199", "O 0.745 -2.892 0.183", "O 3.098 -1.732 -0.625", "O -0.174 -1.634 2.503", "H 0.365 -0.186 1.662", "H 2.298 1.187 -1.670", "H -2.999 2.822 -1.226", "H -1.025 4.099 -1.819", "H -1.720 3.948 0.499", "H -2.585 -2.131 -0.894", "H -2.451 -0.059 -2.133", "H -2.868 -0.025 0.252", "H 0.581 -2.658 1.121", "H -1.139 -1.736 2.546", "H -0.050 -1.584 -0.349", "H 2.649 -0.892 -0.864", "H 3.724 -1.489 0.075", "H 1.661 -2.579 -0.012", "H 0.126 -1.690 3.425"]}, "run_times": ["search by a learned potential (OrbMol-v2) plus a model of solvation (26 atoms): 532 s on 32 vCPUs (AMD EPYC).", "convergence of saddles, with the descents to their ends, by B3LYP-D4 in C-PCM water, in PySCF, 5 runs (26 atoms): 574 to 1,871 s each on 8 vCPUs (AMD EPYC).", "relaxation of the lowest candidates by B3LYP-D4 in C-PCM water, in PySCF, 4 runs (26 atoms): 44 to 521 s each on 8 vCPUs (AMD EPYC).", "vibrations by B3LYP-D4 in C-PCM water, in PySCF, 7 runs (15 to 26 atoms): 145 to 1,009 s each on 16 vCPUs (AMD EPYC, Intel Xeon).", "def2-TZVPD single points in PySCF, in four functionals in SMD water, and in ωB97M-V also in C-PCM and a vacuum, 13 runs (2 to 26 atoms): 9 to 1,399 s each on 4 vCPUs (AMD EPYC, Intel Xeon).", "search by a learned potential (OrbMol-v2) plus a model of solvation, 3 runs (11 to 15 atoms): 124 to 145 s each on 16 vCPUs (AMD EPYC).", "relaxation of the lowest candidates by B3LYP-D4 in C-PCM water, in PySCF, 5 runs (2 to 15 atoms): 16 to 324 s each on 4 vCPUs (AMD EPYC, Intel Xeon).", "vibrations by B3LYP-D4 in C-PCM water, in PySCF, 4 runs (2 to 11 atoms): 7 to 267 s each on 4 vCPUs (AMD EPYC).", "search by a learned potential (OrbMol-v2) plus a model of solvation, 2 runs (2 to 6 atoms): 9 to 18 s each on 4 vCPUs (AMD EPYC)."]}